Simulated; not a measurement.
{"formula": "ZnO", "space_group": "P6_3mc", "property": "point defect", "of": {"defect": "Zr on Zn's site"}, "method": {"name": "HSE06 supercell at one k-point, with the atoms relaxed from where r²SCAN left them after a search in PBEsol, and corrected for its size, with r²SCAN's changes of energy in a larger supercell of 140 atoms", "program": "VASP 6.6.1, with our DFT code for the band gap and the permittivities, and pydefect 0.10.1 for the correction", "known_error": "Twelve levels of V to Ni in five semiconductors, none an oxide or halide, lay 0.2 eV too near the valence band on average and up to 0.75; those tests had no larger supercell, no relaxation in the hybrid and no 4d or 5d guest. This method failed a later check on impurities of many sorts, though it would have passed without the cases in Ge. It missed 11 of 52 measured levels, and we allowed at most a fifth. With each missed one put at a band edge, it was off by 17% of the gap on average, and a guess of mid-gap by 24%. That leaves out 54 more, which it hadn't settled or hadn't been run for. Of the 33 in hosts other than Ge it missed 2, and was off by 9%, against that guess's 24%."}, "notes": ["Charges from +2 to 0 were calculated, in a supercell of 72 atoms whose images lie 9.7 Å apart. There, at one mean-value k-point, away from Γ, VASP relaxed ten defect structures with PBEsol, and then, with r²SCAN, the best at each charge that the defect held. A relaxation stops, often at its first step in the second functional, once it is predicted to gain under 4 meV more in the first or 8 meV in the second, and that gain is counted. One that runs out of steps may have up to 50 meV left. The size correction (after Kumagai and Oba) uses a static permittivity of 8.8 to 9.7 by axis.", "Each charge's spin was chosen at a k-point that splits degenerate levels, and in PBEsol unless another came close there, so a higher one may be the true one. Only the nearest neighbours are listed, so longer bonds may be left out.", "The remaining notes are on the crystal's structure and ground state.", "The gap of an oxide of Zn, Cd, In or tetravalent Sn in r²SCAN is often half the real one."], "caution": "Some of these results are doubtful; see the notes after them.", "values": {"host_band_gap_eV": 2.53, "stable_charges": [2, 1, 0], "further_charges_may_be_stable": true, "transition_levels": [{"charges": "+2/+1", "above_valence_band_eV": 2.4, "below_conduction_band_eV": 0.13, "kind": "shallow donor"}, {"charges": "+1/0", "above_valence_band_eV": 2.49, "below_conduction_band_eV": 0.03, "kind": "shallow donor"}]}, "structure": {"cell": {"a": 3.235, "c": 5.212}, "sites": [["Zn", "2b", "1/3", "2/3", 0], ["O", "2b", "1/3", "2/3", 0.3795]], "relaxed_in": "r²SCAN", "starting_structure": "a measured one from the Crystallography Open Database"}, "ground_state": {"method": "r²SCAN", "program": "our DFT code", "energy_above_hull_meV_per_atom": 0, "magnetic_order": "none"}, "notes_on_the_results": {"notes": ["VASP then relaxed the perfect cell and two of the defect's structures in HSE06, on the same lattice. The perfect cell's atoms hardly moved. The valence-band top is the perfect cell's highest level, moved by r²SCAN's step from its k-point to the true top, and the gap of 2.5 eV is HSE06's by our DFT code.", "With r²SCAN, VASP also relaxed the states that are stable or nearly so in a larger supercell, of 140 atoms whose images lie 12.4 Å apart, and corrected them likewise. That changed their energies by −0.07 eV at +2. HSE06 wasn't run in that cell, and its energies at those charges are given the same changes.", "As the Fermi level rises through the gap, the defect's charge goes from +2 to +1, then 0. (+2/+1) is shallow: no deeper state of its electron was found, and a hydrogen-like model with a calculated band mass of 0.2 free-electron masses binds it by roughly 0.13 eV. (+1/0) is shallow: no deeper state of its electron was found, and a hydrogen-like model with a calculated band mass of 0.2 free-electron masses binds it by roughly 0.034 eV. No negative state was found to be stable in the gap.", "Counting from the valence-band top, the study from r²SCAN's energies, in the same gap, has (+2/+1) shallow, about 0.13 eV from the conduction-band bottom by a hydrogen-like model; (+1/0) shallow, about 0.034 eV from the conduction-band bottom by a hydrogen-like model.", "At a charge of +2, it has 4 O at 1.97 Å, where Zn had 4 O at 1.97 Å.", "In HSE06 some of the charge is in a band at a charge of +1, so that state is left out.", "The defect's own relaxation in HSE06 gained 0.02 eV at +2.", "Where Zr has a partly filled d or f shell, its levels are less sure, since its starting structures and spins come from semilocal functionals, and a hybrid too can misplace such a shell. No run was made at a negative charge, since the search stops where PBEsol shows no level of the defect's own for more electrons, so such a state isn't ruled out.", "These further numbers aren't settled. A state at a charge of +1 isn't counted, since some of the charge is in a band. If it is counted, then by HSE06's own states, at +2 and +1, (+2/+1) lies 0.19 eV inside the conduction band. The energy of so spread an electron depends on the cell. At its one k-point, the perfect crystal's lowest empty level lies 0.88 eV above the conduction-band bottom, and the electron gains up to 0.15 eV by exchange with itself.", "A shallow level's depth isn't the hybrid's own, since the model takes its mass and permittivity from the study in r²SCAN. HSE06 often makes so wide a gap too narrow, by a few tenths of an eV or, in the widest, by over 2 eV, so levels may lie further from one edge or both than is given, and one just inside the true gap may be missed.", "The functionals r²SCAN and HSE06 agree that this defect can turn positive (a donor level), and that it is stable at a charge of +2, +1 and 0. A level counts here however deep it is, and needn't dope the crystal. Further charges may be stable in each. Of the levels that can be compared, (+2/+1) differs most: r²SCAN and HSE06 make it shallow by the same hydrogen-like model, and differ by under 1% of the gap. These results aren't independent: the hybrid starts from r²SCAN's structures and spins and tries no other charge, and r²SCAN takes HSE06's band edges. The defect wasn't calculated in DD-RSH-CAM.", "Across a series of dopants on Zn's site in this crystal, r²SCAN and HSE06 mostly agree on the trend of the levels that both give as values. Among 14 dopants, 63 pairs of those levels have the same charges and lie at least 5% of the gap apart in some functional, and both put 62 of these pairs in the same order. That leaves out any level that one of them doesn't settle, on which they may agree less. On whether a dopant can turn positive, negative, both or neither anywhere in the gap, they agree for 13 of the 13 whose stable charges both give. DD-RSH-CAM has too few of those levels to be compared."]}, "run_times": {"this_property": ["Our DFT code, r²SCAN single point (4 atoms, 245 k-points): 4 s on 4 vCPUs (Intel Xeon Platinum 8488C).", "Our DFT code, HSE06 single point with band energies (4 atoms, 405 k-points, bands at 1 k-point): 16 s on 16 vCPUs (AMD EPYC).", "Our DFT code, r²SCAN single point with band energies (4 atoms, 486 k-points, bands at 4 k-points): 6 s on 4 vCPUs (Intel Xeon Platinum 8488C).", "Our DFT code, r²SCAN DFPT Γ-point phonons, permittivity and Born charges with their ground state (4 atoms, 600 k-points, further k-points of its own for the field's response): 44 s on 4 vCPUs (Intel Xeon).", "pydefect, finite-size charge corrections, 9 runs: 1 to 3 s each on 4 vCPUs (AMD EPYC), summing to 20 s.", "Its runs, timed or not, include those on the perfect crystal, and the semilocal search for the defect's structures."]}}